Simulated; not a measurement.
{"formula": "MgHfPt", "space_group": "P4/nmm", "property": "Bader charges", "method": {"name": "r²SCAN, with Bader's analysis of the density", "program": "our DFT code", "known_error": "In our tests on over 100 crystals, our DFT code's and VASP's mean charges of an element differed by 0.01 e in the median, and by about 0.3 e at most, in perchlorates, where our DFT code's match a calculation with all the electrons."}, "notes": ["A Bader charge is not an oxidation state: in a salt it's usually smaller, and in an alloy it also counts how the atoms share the space.", "Our own script averages the atoms' charges, and gives any maximum of the density on a bond between two like atoms of a non-metal or metalloid to those atoms.", "Electrons between the atoms, as in an electride, count as an atom's unless the density has a maximum there.", "The values leave out spin–orbit coupling."], "caution": "The crystal's structure or ground state is in some doubt; see the notes after the results.", "values": {"mean_charges_e": {"Mg": 1.48, "Hf": 1.72, "Pt": -3.2}, "mean_basin_volumes_Å3": {"Mg": 6.3, "Hf": 14.8, "Pt": 35.4}}, "structure": {"origin_choice": 2, "cell": {"a": 3.906, "c": 7.406}, "sites": [["Mg", "2a", 0.75, 0.25, 0], ["Hf", "2c", 0.25, 0.25, 0.358], ["Pt", "2c", 0.25, 0.25, 0.7198]], "relaxed_in": "r²SCAN", "starting_structure": "a calculated one from the Alexandria database"}, "ground_state": {"method": "r²SCAN", "program": "our DFT code", "energy_above_hull_meV_per_atom": 66, "magnetic_order": "none"}, "notes_on_the_results": {"notes": ["The remaining notes are on the crystal's structure and ground state.", "The crystal lies 66 meV per atom above another structure of this formula, one built by analogy with a form of CaPtGa, in space group Pnma."]}, "run_times": {"this_property": ["Our DFT code, r²SCAN single point with Bader charges (6 atoms, 810 k-points): 27 s on 4 vCPUs (Intel Xeon)."]}}